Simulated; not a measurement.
{"series": "Capture at the levels of v_Si–Cl_i in silicon", "what_changes": "the charge", "about": "These values are gathered from the members' own records, and the series may have further members that aren't given here. A pair of members is compared in the methods that have both. The methods disagree on it if two put it in opposite orders, each by more than any stated margin, and it's otherwise too close to tell if one is within that margin. Signs are counted likewise. A percentage is null where the mean size is within the margin. Agreement between methods doesn't show that they're right.", "quantities": [{"quantity": "the level above the valence band, in eV", "methods_and_checks": ["DFT, in supercells of 120 to 224 sites, with the screened hybrid HSE06, r²SCAN with 1/ε∞ of exact exchange (DD-r²SCAN), the middle-range hybrid HISS and plain r²SCAN. Each has its own band edges and its own curves, along the line between the two charges' minima. A small v is a vacancy. HSE06's levels passed their lab check, missing 55 measured ones, mostly in Si, Ge and GaN, by 0.13 eV on average (10% of the gap), while HISS's and r²SCAN's failed it. HSE06's differences within a host missed by 0.14 eV, nearly their own mean size, its only three in oxides were about 0.4 eV too shallow, and no gate oxide or silicon nitride was checked."], "members": [{"member": "(+2/+1)", "note": "Its own record has further notes. It's outside the gap in r²SCAN.", "HSE06": 0.17, "DD-r²SCAN": 0.09, "r²SCAN": -0.06}, {"member": "(+1/0)", "note": "Its own record has further notes.", "HSE06": 0.76, "DD-r²SCAN": 0.66, "HISS": 0.92, "r²SCAN": 0.47}], "agreement": {"margin": 0.03, "all methods": {"on_each_member's_sign": {"agree": 1, "disagree": 1}, "on_each_pair's_order": {"agree": 1, "disagree": 0}}, "DD-r²SCAN against HSE06": {"on_each_member's_sign": {"agree": 2, "disagree": 0}, "on_each_pair's_order": {"agree": 1, "disagree": 0}, "mean_difference": -0.09, "mean_absolute_difference_as_percent_of_the_mean_size": 19.4, "mean_absolute_difference_in_changes_between_members_as_percent_of_their_mean_size": 3.4}, "r²SCAN against HSE06": {"on_each_member's_sign": {"agree": 1, "disagree": 1}, "on_each_pair's_order": {"agree": 1, "disagree": 0}, "mean_difference": -0.26, "mean_absolute_difference_as_percent_of_the_mean_size": 55.9, "mean_absolute_difference_in_changes_between_members_as_percent_of_their_mean_size": 10.2}}}, {"quantity": "the mean of the two charges' relaxation energies, in eV", "methods_and_checks": ["DFT, in supercells of 120 to 224 sites, with the screened hybrid HSE06, r²SCAN with 1/ε∞ of exact exchange (DD-r²SCAN), the middle-range hybrid HISS and plain r²SCAN. Each has its own band edges and its own curves, along the line between the two charges' minima. A small v is a vacancy. These missed their lab check: 20 in HSE06, mostly in GaN, were too large by 0.17 eV on average (53% of their mean), as an offset and not a factor, though changes within a host were good to 28%."], "members": [{"member": "(+2/+1)", "note": "Its own record has further notes.", "HSE06": 0.08, "DD-r²SCAN": 0.08, "r²SCAN": 0.05}, {"member": "(+1/0)", "note": "Its own record has further notes.", "HSE06": 0.13, "DD-r²SCAN": 0.16, "HISS": 0.25, "r²SCAN": 0.1}], "agreement": {"margin": 0.03, "all methods": {"on_each_member's_sign": {"agree": 2, "disagree": 0}, "on_each_pair's_order": {"agree": 1, "disagree": 0}}, "DD-r²SCAN against HSE06": {"on_each_member's_sign": {"agree": 2, "disagree": 0}, "on_each_pair's_order": {"agree": 1, "disagree": 0}, "mean_difference": 0.015, "mean_absolute_difference_as_percent_of_the_mean_size": 14.3, "mean_absolute_difference_in_changes_between_members_as_percent_of_their_mean_size": 60.0}, "r²SCAN against HSE06": {"on_each_member's_sign": {"agree": 2, "disagree": 0}, "on_each_pair's_order": {"agree": 1, "disagree": 0}, "mean_difference": -0.03, "mean_absolute_difference_as_percent_of_the_mean_size": 28.6, "mean_absolute_difference_in_changes_between_members_as_percent_of_their_mean_size": 0.0}}}]}